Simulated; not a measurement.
{"formula": "YRh2", "space_group": "Fd-3m", "property": "vacancy", "of": {"defect": "Rh vacancy", "charge": 0}, "method": {"name": "r²SCAN supercell, relaxed in a fixed cell", "program": "dft", "known_error": "In 25 pure metals the vacancy's energy was 0.3 eV from the measured one on average and up to 1.1 eV off; no alloy or metallic compound was checked, and of magnetic compounds only two oxides, whose O vacancies were 0.3 and 0.9 eV too high."}, "notes": ["It is in a supercell of 48 atoms that repeats every 10.6 Å.", "In the compound the chemical potential of Rh is at most its element's, and wherever it is lower, the vacancy costs less by as much."], "structure": {"origin_choice": 2, "cell": {"a": 7.499}, "sites": [["Y", "8a", 0.125, 0.125, 0.125], ["Rh", "16d", 0.5, 0.5, 0.5]], "relaxed_in": "r²SCAN", "starting_structure": "a measured one from the Crystallography Open Database"}, "values": {"formation_energy_with_its_atom_put_in_its_element_eV": 2.44, "the_same_with_no_atom_moved_eV": 2.48, "element_as": "fcc Rh (space group Fm-3m)", "change_of_net_moment_muB": 0.0}, "ground_state": {"method": "r²SCAN", "program": "dft", "energy_above_hull_meV_per_atom": 0, "magnetic_order": "none"}, "notes_on_the_results": {"notes": ["Relaxing moves the nearest atoms: 6 Rh by 0.01 Å inwards; 6 Y by 0.01 Å outwards.", "A learned potential (PET-OMat) gave DFT its first guess, and found no other low minimum by pushing the atoms around this vacancy."]}, "run_times": {"this_property": ["The learned potential PET-OMat, relaxations of a supercell with a vacancy (47 atoms, 1 defect position): 27 s on 16 vCPUs (AMD EPYC).", "r²SCAN relaxation in a fixed cell, 2 runs (3×3×3 k-mesh): 19 s (48 atoms, 3 steps) and 23 s (47 atoms, 4 steps) on 16 vCPUs (AMD EPYC).", "r²SCAN single point, 4 runs (47 atoms): from 13 s (3×3×3 k-mesh) to 58 s (6×6×6 k-mesh) on 16 vCPUs (AMD EPYC), summing to 2.2 min.", "r²SCAN single point, 2 runs (6 atoms): 5 s (6×6×6 k-mesh) and 9 s (12×12×12 k-mesh) on 4 vCPUs (AMD EPYC).", "Together these used 55 vCPU-minutes.", "Its runs, timed or not, include those on the perfect crystal, but not any shared ones behind its element's energy."]}}